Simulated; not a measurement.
{"formula": "AlHS", "space_group": "Pnnm", "property": "one free layer's structure and bands, and the energy to peel it off the crystal", "method": {"name": "r²SCAN+rVV10, with HSE06 for the gap that is marked so", "program": "dft", "known_error": "In our tests its exfoliation energies lay within the wide scatter of measurements for three crystals and 35% under the one measurement for a fourth, the gaps of 11 monolayers were on average a fifth narrower than tunnelling spectra give on a substrate (which itself narrows them), and the ionisation energies of three dichalcogenides were within 0.15 eV of the usual values on a substrate, so that with the narrow gaps their affinities came out 0.4 to 0.6 eV too large, while wide-gap BN's ionisation energy was 1.5 eV too small. Those tests were all without HSE06."}, "notes": ["The layer's values leave out spin–orbit coupling.", "The shortest contact between the crystal's layers is H–H.", "The layer was relaxed with about 14 Å of vacuum between its images, keeping its symmetry, and wasn't tested for distortions or unstable vibrations. Its cell is converged to about 0.3% by its stress, with any steps made between relaxations in fixed cells.", "The space group and the ground state are the bulk crystal's, as are the sizes of the errors in the later notes, though their warnings about the method hold for the layer too.", "The remaining notes are on the crystal's structure and ground state.", "The gap in r²SCAN+rVV10 is typically 20 to 30% too narrow, by our tests."], "caution": "Some of these results are doubtful; see the notes after them.", "structure": {"free_layer": {"layer_group_in_its_standard_setting": "pm2_1n", "cell": {"a": 3.614, "b": 4.929, "gamma": 90.0}, "columns": ["element", "x", "y", "height_Å"], "atoms": [["Al", 0.0, 0.1502, -1.038], ["Al", 0.5, 0.6502, 1.038], ["H", 0.0, 0.3402, -2.295], ["H", 0.5, 0.8403, 2.295], ["S", 0.5, 0.8637, -1.012], ["S", 0.0, 0.3637, 1.012]], "relaxed_in": "r²SCAN+rVV10"}, "bulk_crystal": {"cell": {"a": 4.807, "b": 11.689, "c": 3.635}, "sites": [["Al", "4g", 0.031, 0.1602, 0], ["H", "4g", 0.2423, 0.0576, 0], ["S", "4g", 0.2409, 0.3382, 0]], "relaxed_in": "r²SCAN+rVV10", "starting_structure": "a calculated one, made by putting other elements into a structure from the Materials Project or the Crystallography Open Database and relaxing it with the learned potential PET-OMat"}}, "values": {"exfoliation_energy_meV_per_Å2": 14.7, "exfoliation_energy_meV_per_atom": 43, "layer_band_gap_eV": 4.33, "layer_gap_is_direct": true, "layer_valence_top_at": "Γ", "layer_conduction_bottom_at": "Γ", "layer_band_gap_hse06_eV": 4.94, "layer_ionisation_energy_eV": 7.38, "layer_electron_affinity_eV": 3.05, "layer_magnetic_order": "none", "layer_thickness_between_outermost_nuclei_Å": 4.59, "layer_strain_when_freed_percent": {"least": -0.6, "greatest": 2.5}, "layer_spacing_in_the_crystal_Å": 5.84, "shortest_contact_between_layers_Å": 2.69}, "ground_state": {"method": "r²SCAN+rVV10", "program": "dft", "energy_above_hull_meV_per_atom": 41, "magnetic_order": "none"}, "notes_on_the_results": {"notes": ["Where the edges lie is less sure than the gap, since other valleys may come close.", "In HSE06, by the DFT code, at the same positions and without spin–orbit coupling, the layer's gap is 4.94 eV, direct or nearly so. The crystal's gap in HSE06 is 4.40 eV."]}, "run_times": {"this_property": ["r²SCAN+rVV10 single point, 12 runs: from 10 s to 19 s (both of those: 12 atoms, 105 k-points) on 4 vCPUs (Intel Xeon), summing to 2.9 min.", "r²SCAN+rVV10 single point (12 atoms, 105 k-points): 5 s on 16 vCPUs (Intel Xeon).", "r²SCAN+rVV10 relaxation in a fixed cell, 5 runs (6 atoms, 35 k-points, cell with vacuum): from 15 s (5 steps) to 20 s (4 steps) on 4 vCPUs (Intel Xeon), summing to 92 s.", "r²SCAN+rVV10 relaxation in a fixed cell, 3 runs (12 atoms, 105 k-points): from 7 s (6 steps) to 12 s (5 steps) on 16 vCPUs (Intel Xeon), summing to 27 s.", "r²SCAN+rVV10 single point with band energies, 2 runs (6 atoms, 35 k-points, cell with vacuum): 15 s (bands at 8 k-points) and 21 s (bands at 54 k-points) on 4 vCPUs (Intel Xeon).", "HSE06 single point with band energies, 2 runs: 9 s (12 atoms, 30 k-points, bands at 3 k-points) and 11 s (6 atoms, 18 k-points, bands at 2 k-points, cell with vacuum) on 16 vCPUs (Intel Xeon).", "Together these used 34 vCPU-minutes."]}}